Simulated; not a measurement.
{"material": "VSb₂ on InP(110)", "family": "metallic compounds on III–V and II–VI semiconductors", "design": {"semiconductor": "InP", "face": "(110)", "contact": "VSb2"}, "name": "VSb₂ on InP(110)", "semiconductor": "InP", "semiconductor_face": "(110)", "contact": "VSb2", "contact_structure": "relaxed from COD 8100157", "contact_space_group": "I4/mcm", "spin": "none, so any magnetic order is left out", "terminating_element": null, "segregated_element": null, "method": "Periodic cells of alternating semiconductor and contact, each with two interfaces and its own orientation of the contact, which takes the strain. The learned potential PET-MAD chose each cell's endings and arrangement. Our DFT code then relaxed all but the semiconductor's middle in r²SCAN (PAW, 480 eV). A barrier joins r²SCAN's Fermi level to the bulk's HSE06 band edges through the electrostatic potential in that middle, with spin–orbit coupling in the valence edge. It and the interface energy are means of the cell's two interfaces. The interface energy is against the bulk semiconductor and the strained contact, whose strain energy is the learned potential's, at the chemical potentials given, which are in the middle of any range that is left free, and against the pure element for any added atoms. That with no reservoir has each cell at the potentials that favour it least, of those that the two crystals allow. A relaxation has settled once its forces are under 0.12 eV/Å and the next step promises under 0.03 eV, or once they are under 0.35 eV/Å and two steps have gained under 0.03 eV.", "check_against_measurements": {"summary": "This method failed its comparison with measurements on such contacts. Against 47 published barriers of cleanly laid contacts on III–V crystals, nearly all pure metals and two on an antimony-covered face, it was 0.30 eV off (root mean square), and 0.19 eV too low on average. The difference between two contacts on one crystal was 0.22 eV off, which is worse than the 0.17 eV of predicting none, though the difference between two semiconductors under one metal did beat that. These compounds, the ordered alloys and interface energies are unchecked. So these values are this method's, and aren't known to be a real contact's.", "properties": {}}, "notes": ["with one cell, the barrier is that of the arrangement found, and another search could give a different one", "every interface is clean and at 0 K; the search lets the outer 3 to 4 Å of each crystal mix, which for a reactive metal can take up most or all of the contact, as that may be only 11 Å thick", "the search is short and can miss the lowest arrangement, and the barriers have no image lowering or band bending", "the k-mesh is shifted to leave out the zone's centre, so states at a band's very edge aren't sampled; a negative barrier means that the Fermi level lies in the band, and its size is rough", "VASP supplied the band edges' small steps from the k-mesh to the true extrema, and the spin–orbit shift"], "electron_barrier_eV": 0.32, "hole_barrier_eV": 1.02, "hse06_band_gap_eV": 1.34, "interface_energy_J_per_m2": 0.82, "interface_energy_with_no_reservoir_J_per_m2": 0.83, "values_are": "means over the cells", "cells_without_a_result": 0, "barrier_standard_error_eV": 0.14, "barrier_standard_error_is": "from the 0.14 eV by which such a contact's cells usually scatter", "chemical_potentials_against_the_elements_eV": {"In": -0.38, "P": -0.38, "V": -0.09, "Sb": -0.04}, "cells": [{"contact_face": "(100)", "contact_strains_percent": [5.9, -4.7], "area_angstrom2": 73.9, "formula": "In39P39Sb29V14", "electron_barrier_eV": 0.32, "hole_barrier_eV": 1.02, "interface_energy_J_per_m2": 0.82, "rough_electron_barriers_at_the_semiconductors_upper_and_lower_faces_from_the_field_in_its_middle_eV": [0.24, 0.4], "k_mesh": [4, 2, 1], "largest_force_eV_per_angstrom": 0.106, "relaxation_settled": true, "thickest_mixed_layer_angstrom": 0.0, "contact_atoms": 43, "contact_atoms_over_3.6_angstrom_from_the_semiconductors": 31, "structure_from_the_learned_potential": {"lattice_angstrom": [[0.0, 5.904, 0.0], [-12.523, 0.0, 0.0], [4.428, 2.506, 39.938]], "species": ["Sb", "Sb", "Sb", "Sb", "V", "V", "V", "V", "Sb", "Sb", "Sb", "V", "Sb", "Sb", "Sb", "Sb", "P", "P", "In", "P", "In", "In", "In", "P", "In", "In", "P", "P", "P", "P", "P", "In", "In", "In", "In", "In", "In", "P", "P", "P", "In", "In", "In", "P", "P", "P", "In", "In", "In", "P", "P", "P", "In", "In", "In", "P", "P", "P", "In", "In", "In", "P", "P", "P", "In", "In", "In", "P", "P", "P", "P", "P", "In", "In", "In", "P", "In", "In", "In", "P", "P", "P", "P", "P", "In", "In", "P", "In", "In", "In", "P", "In", "P", "P", "Sb", "Sb", "Sb", "V", "Sb", "Sb", "Sb", "V", "V", "V", "V", "Sb", "Sb", "Sb", "Sb", "Sb", "Sb", "Sb", "Sb", "V", "V", "V", "V", "Sb", "Sb", "Sb", "Sb"], "cartesian_positions_angstrom": [[0.28, 2.234, -16.774], [-5.977, 2.256, -16.868], [-10.277, 5.158, -16.707], [-4.091, 5.222, -16.725], [-8.132, 3.609, -15.909], [-1.934, 3.649, -15.847], [-1.926, 0.791, -15.713], [-8.08, 0.838, -15.937], [-3.953, 2.223, -14.65], [-6.206, 5.235, -14.632], [0.177, 5.34, -14.612], [-6.654, 2.219, -14.23], [-10.125, 1.969, -14.711], [-0.793, 2.646, -13.469], [-2.724, 4.941, -13.594], [-8.522, 3.879, -13.24], [-6.352, 1.559, -11.787], [-10.409, 1.592, -11.588], [0.063, 5.95, -11.427], [-2.088, 1.534, -11.424], [-4.278, 0.166, -11.323], [-8.405, 0.127, -11.243], [-6.279, 2.935, -9.548], [-4.19, 4.419, -9.391], [-10.42, 2.901, -9.406], [-2.055, 3.01, -9.36], [-12.476, 4.423, -9.387], [-8.34, 4.405, -9.314], [-6.254, 1.516, -7.373], [-2.093, 1.478, -7.311], [-10.423, 1.469, -7.29], [-4.198, 5.915, -7.291], [0.008, 0.012, -7.296], [-8.322, 0.016, -7.266], [-10.436, 2.952, -5.218], [-6.262, 2.952, -5.218], [-2.087, 2.952, -5.218], [0.0, 4.428, -5.218], [-8.349, 4.428, -5.218], [-4.174, 4.428, -5.218], [-8.349, 0.0, -3.131], [-4.174, 0.0, -3.131], [0.0, 0.0, -3.131], [-10.436, 1.476, -3.131], [-6.262, 1.476, -3.131], [-2.087, 1.476, -3.131], [-6.262, 2.952, -1.044], [-2.087, 2.952, -1.044], [-10.436, 2.952, -1.044], [-8.349, 4.428, -1.044], [-4.174, 4.428, -1.044], [0.0, 4.428, -1.044], [-4.174, 0.0, 1.044], [0.0, 0.0, 1.044], [-8.349, 0.0, 1.044], [-6.262, 1.476, 1.044], [-2.087, 1.476, 1.044], [-10.436, 1.476, 1.044], [-2.087, 2.952, 3.131], [-10.436, 2.952, 3.131], [-6.262, 2.952, 3.131], [-4.174, 4.428, 3.131], [0.0, 4.428, 3.131], [-8.349, 4.428, 3.131], [0.0, 0.0, 5.218], [-8.349, 0.0, 5.218], [-4.174, 0.0, 5.218], [-2.087, 1.476, 5.218], [-10.436, 1.476, 5.218], [-6.262, 1.476, 5.218], [-4.189, 4.406, 7.276], [-12.525, 4.408, 7.285], [-2.096, 2.946, 7.312], [-6.284, 2.941, 7.315], [-10.43, 2.944, 7.308], [-8.353, 4.432, 7.323], [-4.197, 5.906, 9.321], [-12.541, 0.016, 9.326], [-8.349, 5.895, 9.42], [-2.108, 1.475, 9.418], [-6.278, 1.488, 9.436], [-10.435, 1.471, 9.406], [-4.2, 4.38, 11.37], [-0.027, 4.356, 11.356], [-10.415, 2.978, 11.487], [-2.121, 2.914, 11.555], [-8.355, 4.474, 11.562], [-6.31, 2.945, 11.572], [-4.21, 0.134, 13.263], [0.024, 6.01, 13.225], [-10.51, 1.634, 13.641], [-8.441, 0.061, 13.675], [-2.078, 1.465, 13.716], [-6.281, 1.517, 13.744], [-10.82, 4.692, 15.498], [-4.082, 3.97, 15.321], [-11.72, 1.836, 16.275], [-2.131, 1.974, 16.13], [-1.552, 4.792, 16.463], [-7.994, 4.714, 16.433], [-5.633, 1.623, 16.522], [-3.616, 0.309, 17.614], [-3.66, 3.186, 17.761], [-10.026, 0.201, 17.741], [-10.004, 3.384, 17.75], [-7.874, 1.788, 18.479], [-12.176, 4.745, 18.695], [-5.87, 4.781, 18.513], [-1.515, 1.786, 18.677], [-10.96, 1.786, 19.878], [-4.73, 1.748, 19.834], [-8.954, 4.743, 19.915], [-2.736, 4.732, 19.846], [-0.586, 3.23, 20.905], [-6.871, 3.171, 20.878], [-0.591, 0.334, 20.896], [-6.864, 0.359, 20.867], [-9.006, 1.784, 21.966], [-2.746, 1.751, 21.898], [-10.97, 4.723, 21.928], [-4.768, 4.714, 21.84]]}, "structure_relaxed_in_r2scan": {"lattice_angstrom": [[0.0, 5.904, 0.0], [-12.523, 0.0, 0.0], [4.327, 2.399, 40.087]], "species": ["Sb", "Sb", "Sb", "Sb", "V", "V", "V", "V", "Sb", "Sb", "Sb", "V", "Sb", "Sb", "Sb", "Sb", "P", "P", "In", "P", "In", "In", "In", "P", "In", "In", "P", "P", "P", "P", "P", "In", "In", "In", "In", "In", "In", "P", "P", "P", "In", "In", "In", "P", "P", "P", "In", "In", "In", "P", "P", "P", "In", "In", "In", "P", "P", "P", "In", "In", "In", "P", "P", "P", "In", "In", "In", "P", "P", "P", "P", "P", "In", "In", "In", "P", "In", "In", "In", "P", "P", "P", "P", "P", "In", "In", "P", "In", "In", "In", "P", "In", "P", "P", "Sb", "Sb", "Sb", "V", "Sb", "Sb", "Sb", "V", "V", "V", "V", "Sb", "Sb", "Sb", "Sb", "Sb", "Sb", "Sb", "Sb", "V", "V", "V", "V", "Sb", "Sb", "Sb", "Sb"], "cartesian_positions_angstrom": [[0.484, 2.292, -16.796], [-5.766, 2.275, -16.967], [-10.133, 5.214, -16.79], [-3.949, 5.215, -16.8], [-7.964, 3.643, -16.065], [-1.786, 3.705, -15.904], [-1.764, 0.777, -15.814], [-7.892, 0.896, -16.04], [-3.824, 2.259, -14.712], [-6.064, 5.211, -14.722], [0.363, 5.382, -14.689], [-6.576, 2.236, -14.346], [-9.879, 2.01, -14.723], [-0.679, 2.791, -13.455], [-2.555, 5.04, -13.614], [-8.41, 3.991, -13.38], [-6.373, 1.553, -11.83], [-10.528, 1.554, -11.566], [-0.05, 5.968, -11.303], [-2.107, 1.622, -11.467], [-4.273, 0.168, -11.399], [-8.465, 0.166, -11.26], [-6.312, 2.923, -9.589], [-4.238, 4.447, -9.427], [-10.468, 2.879, -9.408], [-2.122, 3.015, -9.348], [-12.534, 4.398, -9.324], [-8.387, 4.393, -9.352], [-6.288, 1.523, -7.385], [-2.134, 1.473, -7.304], [-10.44, 1.466, -7.278], [-4.239, 5.908, -7.31], [-0.019, 0.031, -7.282], [-8.343, -0.003, -7.293], [-10.436, 2.952, -5.218], [-6.262, 2.952, -5.218], [-2.087, 2.952, -5.218], [0.0, 4.428, -5.218], [-8.349, 4.428, -5.218], [-4.174, 4.428, -5.218], [-8.349, 0.0, -3.131], [-4.174, 0.0, -3.131], [0.0, 0.0, -3.131], [-10.436, 1.476, -3.131], [-6.262, 1.476, -3.131], [-2.087, 1.476, -3.131], [-6.262, 2.952, -1.044], [-2.087, 2.952, -1.044], [-10.436, 2.952, -1.044], [-8.349, 4.428, -1.044], [-4.174, 4.428, -1.044], [0.0, 4.428, -1.044], [-4.174, 0.0, 1.044], [0.0, 0.0, 1.044], [-8.349, 0.0, 1.044], [-6.262, 1.476, 1.044], [-2.087, 1.476, 1.044], [-10.436, 1.476, 1.044], [-2.087, 2.952, 3.131], [-10.436, 2.952, 3.131], [-6.262, 2.952, 3.131], [-4.174, 4.428, 3.131], [0.0, 4.428, 3.131], [-8.349, 4.428, 3.131], [0.0, 0.0, 5.218], [-8.349, 0.0, 5.218], [-4.174, 0.0, 5.218], [-2.087, 1.476, 5.218], [-10.436, 1.476, 5.218], [-6.262, 1.476, 5.218], [-4.2, 4.409, 7.274], [-12.536, 4.423, 7.298], [-2.101, 2.947, 7.32], [-6.299, 2.944, 7.316], [-10.445, 2.945, 7.314], [-8.37, 4.438, 7.323], [-4.217, 5.913, 9.317], [-12.562, 0.02, 9.36], [-8.376, 5.903, 9.425], [-2.129, 1.482, 9.428], [-6.303, 1.492, 9.428], [-10.46, 1.484, 9.416], [-4.229, 4.376, 11.352], [-0.052, 4.386, 11.408], [-10.451, 2.983, 11.502], [-2.134, 2.932, 11.564], [-8.392, 4.487, 11.565], [-6.346, 2.952, 11.563], [-4.246, 0.169, 13.198], [-0.036, 5.989, 13.343], [-10.541, 1.618, 13.654], [-8.444, 0.08, 13.688], [-2.134, 1.5, 13.716], [-6.297, 1.55, 13.74], [-10.588, 4.545, 15.447], [-4.147, 4.317, 15.518], [-11.612, 1.75, 16.269], [-2.123, 1.843, 16.206], [-1.488, 4.692, 16.401], [-7.877, 4.689, 16.504], [-5.552, 1.603, 16.519], [-3.568, 0.257, 17.665], [-3.628, 3.062, 17.766], [-9.942, 0.141, 17.807], [-9.917, 3.338, 17.807], [-7.739, 1.708, 18.545], [-12.111, 4.661, 18.676], [-5.825, 4.718, 18.632], [-1.386, 1.697, 18.698], [-10.868, 1.72, 19.941], [-4.648, 1.662, 19.88], [-8.885, 4.705, 19.978], [-2.688, 4.666, 19.84], [-0.512, 3.205, 20.921], [-6.786, 3.165, 20.928], [-0.497, 0.257, 20.924], [-6.801, 0.31, 20.955], [-8.929, 1.767, 22.035], [-2.696, 1.714, 21.931], [-10.896, 4.635, 21.979], [-4.673, 4.65, 21.886]]}}], "run_times": ["structure search with the learned potential PET-MAD (121 atoms): 707 s on 16 vCPUs (AMD EPYC).", "r²SCAN relaxation in our DFT code (121 atoms): 190 s on 16 vCPUs (AMD EPYC).", "r²SCAN single point in our DFT code (121 atoms): 269 s on 16 vCPUs (AMD EPYC)."]}